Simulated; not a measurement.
{"formula": "BaGeSi3O9", "space_group": "P-6c2", "property": "Raman spectrum", "method": {"name": "harmonic modes at Γ, from force constants, Born charges and Raman tensors by perturbation theory in r²SCAN, with Placzek's formula for a powder's areas at 532 nm and 300 K, off resonance", "program": "The DFT code, with our own scripts for the modes, their symmetries and their areas", "known_error": "In our tests on 40 insulators, half of 110 measured Raman lines were met within 1.4%, and nine in ten within 7%; the line of largest area was the one that is measured strongest in 8 of 10 crystals (whose spectra we took from memory), and no efficiency was set against a measured one."}, "notes": ["Strongest means of largest area. Widths aren't calculated, and a narrow line may stand taller.", "Only a few kinds of bond are examined in naming a mode's motion, so it may also stretch others.", "Polar modes are given at their transverse frequencies, with only the Raman area that is scattered within about 15 cm⁻¹ of those. Their longitudinal and oblique waves scatter at other frequencies, and are left out of the lines, the total and the shares.", "The remaining notes are on the crystal's structure and ground state.", "The gap in r²SCAN is typically 20 to 30% too narrow, by our tests."], "caution": "Some of these results are doubtful; see the notes after them.", "structure": {"cell": {"a": 6.599, "c": 9.572}, "sites": [["Ba", "2a", 0, 0, 0], ["Ge", "2c", "1/3", "2/3", 0], ["Si", "6k", 0.4529, 0.039, 0.25], ["O", "6k", 0.4075, 0.2635, 0.25], ["O", "12l", 0.1013, 0.4281, 0.1097]], "relaxed_in": "r²SCAN", "starting_structure": "a calculated one from the Materials Cloud three-dimensional crystals database, as copied in the data set Massive Atomic Diversity"}, "values": {"lines_allowed_by_symmetry": 34, "strongest_line_cm-1": 569, "strongest_line_percent_of_area": 29, "strongest_line_efficiency_1e-9_per_cm_per_sr": 24, "total_efficiency_1e-9_per_cm_per_sr": 84, "lines": [{"frequency_cm-1": 81, "symmetry": "E″", "area_percent_of_strongest": 3, "kinetic_energy_and_motion": "Ba 91%"}, {"frequency_cm-1": 109, "symmetry": "E″", "area_percent_of_strongest": 1, "kinetic_energy_and_motion": "O 87%; turns Si₃O₉ groups"}, {"frequency_cm-1": 117, "symmetry": "E′", "area_percent_of_strongest": 11, "kinetic_energy_and_motion": "Ba 68%, O 17%"}, {"frequency_cm-1": 164, "symmetry": "E′", "area_percent_of_strongest": 6, "kinetic_energy_and_motion": "O 61%, Si 38%; shifts Si₃O₉ groups"}, {"frequency_cm-1": 170, "symmetry": "E″", "area_percent_of_strongest": "<1", "kinetic_energy_and_motion": "O 62%, Ge 32%"}, {"frequency_cm-1": 218, "symmetry": "E″", "area_percent_of_strongest": "<1", "kinetic_energy_and_motion": "O 74%; bends Si₃O₉ groups"}, {"frequency_cm-1": 234, "symmetry": "E″", "area_percent_of_strongest": "<1", "kinetic_energy_and_motion": "O 80%; bends Si₃O₉ groups"}, {"frequency_cm-1": 252, "symmetry": "E′", "area_percent_of_strongest": 3, "kinetic_energy_and_motion": "O 51%, Ge 31%, Si 18%; bends Si₃O₉ groups"}, {"frequency_cm-1": 257, "symmetry": "E″", "area_percent_of_strongest": 15, "kinetic_energy_and_motion": "O 77%, Si 17%"}, {"frequency_cm-1": 281, "symmetry": "A1′", "area_percent_of_strongest": 40, "kinetic_energy_and_motion": "Si 52%, O 48%; turns Si₃O₉ groups"}, {"frequency_cm-1": 294, "symmetry": "E′", "area_percent_of_strongest": 1, "kinetic_energy_and_motion": "O 86%; bends Si₃O₉ groups"}, {"frequency_cm-1": 361, "symmetry": "A1′", "area_percent_of_strongest": 3, "kinetic_energy_and_motion": "O 81%, Si 19%; bends Si₃O₉ groups"}, {"frequency_cm-1": 364, "symmetry": "E′", "area_percent_of_strongest": "<1", "kinetic_energy_and_motion": "O 48%, Ge 28%, Si 24%; bends Si₃O₉ groups"}, {"frequency_cm-1": 400, "symmetry": "E′", "area_percent_of_strongest": 3, "kinetic_energy_and_motion": "O 79%, Si 21%; bends Si₃O₉ groups"}, {"frequency_cm-1": 406, "symmetry": "E″", "area_percent_of_strongest": "<1", "kinetic_energy_and_motion": "O 77%; bends Si₃O₉ groups"}, {"frequency_cm-1": 411, "symmetry": "E′", "area_percent_of_strongest": "<1", "kinetic_energy_and_motion": "O 75%, Si 21%; bends Si₃O₉ groups"}, {"frequency_cm-1": 429, "symmetry": "E″", "area_percent_of_strongest": 14, "kinetic_energy_and_motion": "O 87%; bends Si₃O₉ groups"}, {"frequency_cm-1": 450, "symmetry": "E′", "area_percent_of_strongest": "<1", "kinetic_energy_and_motion": "O 81%, Si 18%; bends Si₃O₉ groups"}, {"frequency_cm-1": 483, "symmetry": "E′", "area_percent_of_strongest": 14, "kinetic_energy_and_motion": "O 74%; bends Si₃O₉ groups"}, {"frequency_cm-1": 509, "symmetry": "E″", "area_percent_of_strongest": "<1", "kinetic_energy_and_motion": "O 73%, Si 27%; bends Si₃O₉ groups"}, {"frequency_cm-1": 550, "symmetry": "A1′", "area_percent_of_strongest": 83, "kinetic_energy_and_motion": "O 87%; bends Si₃O₉ groups"}, {"frequency_cm-1": 551, "symmetry": "E″", "area_percent_of_strongest": 3, "kinetic_energy_and_motion": "O 55%, Si 29%, Ge 16%; bends Si₃O₉ groups"}, {"frequency_cm-1": 569, "symmetry": "A1′", "area_percent_of_strongest": 100, "kinetic_energy_and_motion": "O 92%; bends Si₃O₉ groups"}, {"frequency_cm-1": 638, "symmetry": "A1′", "area_percent_of_strongest": 17, "kinetic_energy_and_motion": "Si 63%, O 37%; stretches Si–O symmetrically"}, {"frequency_cm-1": 747, "symmetry": "E′", "area_percent_of_strongest": "<1", "kinetic_energy_and_motion": "Si 59%, O 41%; stretches Si–O"}, {"frequency_cm-1": 754, "symmetry": "E′", "area_percent_of_strongest": "<1", "kinetic_energy_and_motion": "Si 61%, O 38%; stretches Si–O"}, {"frequency_cm-1": 924, "symmetry": "E′", "area_percent_of_strongest": "<1", "kinetic_energy_and_motion": "O 70%, Si 30%; stretches Si–O"}, {"frequency_cm-1": 958, "symmetry": "E″", "area_percent_of_strongest": 2, "kinetic_energy_and_motion": "O 60%, Si 40%; stretches Si–O antisymmetrically"}, {"frequency_cm-1": 966, "symmetry": "A1′", "area_percent_of_strongest": 3, "kinetic_energy_and_motion": "O 79%, Si 21%; stretches Si–O antisymmetrically"}, {"frequency_cm-1": 970, "symmetry": "E′", "area_percent_of_strongest": "<1", "kinetic_energy_and_motion": "O 75%, Si 25%; stretches Si–O"}, {"frequency_cm-1": 1013, "symmetry": "E″", "area_percent_of_strongest": 12, "kinetic_energy_and_motion": "O 65%, Si 35%; stretches Si–O antisymmetrically"}, {"frequency_cm-1": 1022, "symmetry": "E′", "area_percent_of_strongest": "<1", "kinetic_energy_and_motion": "O 85%; stretches Si–O"}, {"frequency_cm-1": 1026, "symmetry": "E′", "area_percent_of_strongest": "<1", "kinetic_energy_and_motion": "O 86%; stretches Si–O"}, {"frequency_cm-1": 1069, "symmetry": "A1′", "area_percent_of_strongest": 9, "kinetic_energy_and_motion": "O 76%, Si 24%; stretches Si–O"}], "optical_modes_by_where_symmetry_allows_them": {"Raman": "7A1′ + 12E″", "infrared": "6A2″", "Raman and infrared": "15E′", "neither Raman nor infrared": "5A1″ + 9A2′"}, "mean_electronic_permittivity": 2.79}, "ground_state": {"method": "r²SCAN", "program": "dft", "energy_above_hull_meV_per_atom": 0, "magnetic_order": "none"}, "notes_on_the_results": {"notes": ["The line at 550 cm⁻¹ is 83% as strong as the strongest, so a small error could make them change places.", "In the vibration at 569 cm⁻¹, with the largest move of an atom taken as 0.1 Å, the first-order changes of length include +0.01 to +0.03 Å for Si–O (1.61 to 1.65 Å long, and changing most at 1.65), +0.02 Å for Ge–O (1.87 Å long) and −0.02 Å for Ba–O (2.76 Å long).", "For the three strongest lines, the sites with at least 15% of the kinetic energy are: O1 (81%) in the A1′ line at 569 cm⁻¹; O2 (82%) in the A1′ line at 550 cm⁻¹; Si (52%), O2 (30%) and O1 (18%) in the A1′ line at 281 cm⁻¹. An element's sites are numbered in the structure's order.", "A separate calculation of its harmonic spectrum, by frozen waves, found no imaginary mode at its own wavevectors."]}, "run_times": {"this_property": ["r²SCAN DFPT Γ-point phonons, permittivity and Born charges with their ground state (28 atoms, 48 k-points, further k-points of its own for the field's response): 85 s on 16 vCPUs (AMD EPYC).", "r²SCAN DFPT Raman tensors and χ⁽²⁾ with their ground state (28 atoms, 18 k-points, 48-point k-mesh for the density and further k-points of its own for the field's response): 2.3 min on 16 vCPUs (AMD EPYC).", "Together these used 59 vCPU-minutes."]}}